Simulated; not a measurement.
{"formula": "Ba2CuAgAs2", "space_group": "P-6m2", "property": "electric field gradients and quadrupole couplings", "method": {"name": "r²SCAN+rVV10", "program": "dft", "known_error": "In our tests on 74 crystals, 83 quadrupole couplings of various elements lay typically 10% from the measured ones, and within 25% four times in five, though small ones can be far off."}, "notes": ["The gradients are for atoms at rest. Vzz is the tensor's principal value of largest size. A coupling is the size of eQVzz/h, for the isotope's tabulated quadrupole moment Q (Stone, IAEA, INDC(NDS)-0833, 2021). A site's number counts its element's sites in the structure's order."], "caution": "The crystal's structure or ground state is in some doubt; see the notes after the results.", "structure": {"cell": {"a": 4.481, "c": 9.016}, "sites": [["Ba", "2g", 0, 0, 0.2475], ["Cu", "1c", "1/3", "2/3", 0], ["Ag", "1f", "2/3", "1/3", 0.5], ["As", "1d", "1/3", "2/3", 0.5], ["As", "1e", "2/3", "1/3", 0]], "relaxed_in": "r²SCAN+rVV10", "starting_structure": "a calculated one from the Open Quantum Materials Database"}, "values": {"sites": {"Ba": {"Vzz_1e21_V_per_m2": -3.8, "asymmetry": 0.0, "isotope": "137Ba", "quadrupole_coupling_size_MHz": 21.7, "highest_NQR_line_MHz": 10.9}, "Cu": {"Vzz_1e21_V_per_m2": 9.36, "asymmetry": 0.0, "Vzz_axis": "along c", "isotope": "63Cu", "quadrupole_coupling_size_MHz": 49.8, "highest_NQR_line_MHz": 24.9}, "Ag": {"Vzz_1e21_V_per_m2": 23.8, "asymmetry": 0.0}, "As1": {"Vzz_1e21_V_per_m2": -8.27, "asymmetry": 0.0, "isotope": "75As", "quadrupole_coupling_size_MHz": 62.2, "highest_NQR_line_MHz": 31.1}, "As2": {"Vzz_1e21_V_per_m2": -11.0, "asymmetry": 0.0, "isotope": "75As", "quadrupole_coupling_size_MHz": 82.8, "highest_NQR_line_MHz": 41.4}}}, "ground_state": {"method": "r²SCAN+rVV10", "program": "dft", "energy_above_hull_meV_per_atom": 22, "magnetic_order": "none"}, "notes_on_the_results": {"notes": ["By Löwdin's projections, Cu's d orbitals hold 9.78 electrons, and dxy + dx²−y² − (dxz + dyz)/2 − dz² is −0.01, with z along the axis of Vzz. These counts move charge from anions to cations, so they compare only between sites with like neighbours, and to about 0.03 electron. A positive imbalance makes Vzz more positive, but uneven p orbitals, which aren't counted, often outweigh it.", "The remaining notes are on the crystal's structure and ground state.", "In r²SCAN+rVV10, a gap as narrow as this crystal's is often half the real one, or less."]}, "run_times": {"this_property": ["r²SCAN+rVV10 single point with electric field gradients (6 atoms, 324 k-points): 20 s on 4 vCPUs (AMD EPYC).", "r²SCAN+rVV10 single point (6 atoms, 324 k-points): 23 s on 4 vCPUs (AMD EPYC).", "Together these used 2.9 vCPU-minutes."]}}